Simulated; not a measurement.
{"formula": "Ba2PtO4", "space_group": "I4_1/acd", "property": "band gap", "method": {"name": "HSE06, without phonons or spin–orbit coupling, but for the values that name the coupling", "program": "dft", "known_error": "We have no test on such crystals, and in our tests on nine compounds of Pd, Pt or Ir without moments, none an oxide, fluoride or chloride, HSE06 missed the measured gap by 0.3 eV on average, either way."}, "notes": ["The change that spin–orbit coupling makes to the gap is from HSE06 made self-consistent with it.", "Coordinates of k are in the reciprocal axes of the conventional cell.", "The remaining notes are on the crystal's structure and ground state.", "The ground state's two gaps alone don't show whether spin–orbit coupling has inverted the bands."], "structure": {"origin_choice": 2, "cell": {"a": 5.681, "c": 27.243}, "sites": [["Ba", "16d", 0, 0.25, 0.0509], ["Pt", "8a", 0, 0.25, 0.375], ["O", "16d", 0, 0.25, 0.2988], ["O", "16f", 0.2029, 0.4529, 0.125]], "relaxed_in": "r²SCAN", "starting_structure": "a calculated one from the Alexandria database"}, "values": {"band_gap_eV": 1.13, "gap_type": "direct", "valence_top_at": "zone-boundary point k = (0, 0, 1)", "conduction_bottom_at": "zone-boundary point k = (0, 0, 1)", "least_direct_gap_eV": 1.13, "band_gap_with_spin_orbit_eV": 1.15, "least_direct_gap_with_spin_orbit_eV": 1.15}, "ground_state": {"method": "r²SCAN", "program": "dft", "energy_above_hull_meV_per_atom": 42, "band_gap_eV": 0.21, "band_gap_with_spin_orbit_eV": 0.37, "magnetic_order": "none"}, "run_times": {"this_property": ["HSE06 single point with band energies, 3 runs (28 atoms, bands at 3 k-points): from 22 s (9 k-points) to 69 s (49 k-points) on 16 vCPUs (Intel Xeon), summing to 2.3 min.", "HSE06+SOC single point with band energies (28 atoms, 25 k-points, bands at 2 k-points): 5.0 min on 32 vCPUs (Intel Xeon).", "Together these used 3.3 vCPU-hours."]}}